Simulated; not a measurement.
{"subject": "A step of wet etching: the Si–O bond of Si(CH₂SiH₃)(OH)₂–OSiH₃, attacked in water by H₃O⁺ (hydrolysis), with 3 further water molecules", "context": "The cluster is a free molecule that stands for one site of a low-k film or a silane's monolayer, with no lattice to hold it. The etchant is met in acid baths. Clusters and etchants are crossed systematically, so this needn't be a workable etch, and one step's rate isn't a film's etch rate.", "cluster_smiles": "O[Si:1](O)(C[SiH3])[O:2][SiH3]", "etchant_smiles": "[OH3+:3]", "numbered_atoms": "1 is the centre, 2 leaves it, and 3 or an atom like it attacks. Protons on N, O, S and halogens are free to move, so the names are of the starting forms.", "total_charge": 1, "method": {"search": "A learned potential (OrbMol-v2), with a correction for the solvent that we fitted to DFT, searched at random for the complexes, intermediates and saddles, with protons passing directly or by way of the other molecules. It kept only paths on which the named etchant breaks the named bond, though a water may bind the centre too, and which leave the cluster's other bonds whole. So an attack by another of the molecules, on another bond or on a capping group may be faster. Most of that search ran on a quicker network that we taught to copy the potential, which then refined the lowest. All structures are closed shells, so no path by way of radicals, or of the solid's own electrons and holes, was searched.", "structures_and_vibrations": "B3LYP-D4 in PySCF, in a C-PCM continuum of water with SMD's radii (but at least 2 Å for metals), then converged the lowest candidates, followed each saddle downhill to both its ends by relaxations in short steps, and gave the vibrations, by differences of its forces. Its basis is def2-SVP on H to F, and def2-TZVP on heavier atoms without the main groups' f functions, with diffuse functions on N, chalcogens and halogens. Every structure, vibration and energy here is from DFT or beyond. ", "energies": "Final energies are single points by PySCF, in the def2-TZVPD basis with density fitting, in SMD's continuum of water at 25 °C, with SMD18's radii for Br and I and at least 2 Å for each metal. Elements past Kr have def2's scalar-relativistic core potentials, and there is no other relativity, no spin–orbit coupling and no counterpoise correction. The second continuum is C-PCM, with 1.2 times the van der Waals radii (1.32 Å for H, and at least 2.4 Å for metals) and no surface tensions. The values in a vacuum are on the same structures. There most ions with two or more negative charges don't bind their last electrons, which only the basis holds in. CCSD(T) is a composite estimate of its basis limit in a vacuum, with ωB97M-V's solvation energy added: Hartree–Fock in quadruple zeta, MP2's correlation extrapolated from triple and quadruple zeta (both by PySCF), and Psi4's DLPNO-CCSD(T) less its local MP2 in triple zeta, with its normal cut-offs, but for a tight one on pairs and looser ones on triples. The bases are jun-cc-pV(n+d)Z for H, B to F and Al to Cl, cc-pwCVnZ for the d block, and aug-cc-pwCVnZ less its highest diffuse shell for the heavier p block, with core potentials from Cu on. The d block's outer cores and the heavier p block's d shells are correlated, and other cores are frozen. On 14 small reactions of ours, the local approximation was 0.014 eV (0.6% of their mean size) from canonical CCSD(T) on average, and at most 0.04 eV (3%), and bound every complex a little too weakly.", "charges_and_bond_orders": "Charges, Wiberg's bond orders (both in intrinsic atomic orbitals) and frontier levels are ωB97M-V's in SMD. Atoms are numbered by their lines in that point's own structure, and angles are in degrees.", "free_energies": "A free energy adds to each method's energy the zero-point and thermal terms of a rigid rotor and harmonic oscillator, with Grimme's free-rotor entropy for soft modes, at 1 mol/L. Each state is the lowest arrangement that was found for it, with no symmetry number or entropy of conformers, so values are for one bond. Changes of conformer and of hydrogen bonds, the moves of protons away from an intermediate's centre or within the reactants' and products' complexes, and a metal's uptake of water are all taken to be fast.", "barriers_and_rates": "The barrier is the largest rise in free energy along the path, from the separate reactants, their complex, or any intermediate that is reached before that rise's top. B3LYP-D4, with estimated thermal terms, judges which minima off the path are so reached. But where such a minimum seemed deep enough to raise the barrier, and its way in lay within about 30 kJ/mol of that top, ωB97M-V at 25 °C settles it for all methods. Every method's barrier is along the path that is lowest by ωB97M-V, which needn't be its own lowest. Rates are Eyring's, with no tunnelling or recrossing. The continuum is that of pure water at 25 °C at every temperature, which is a rough stand-in for a hot or concentrated bath, and its own entropy is counted in the energy. Bringing molecules together costs a gas's entropy here, so a barrier from the separate reactants probably grows too fast with temperature, by roughly 15 kJ/mol in 100 K, and these rates give no reliable activation energy."}, "known_errors": "These calculations missed their check against measurements, in every method. On 31 measured rates of molecules in water, ωB97M-V's barriers are 13 kJ/mol (17%) off on average, which is over a hundredfold in rate. It orders 49 of 53 clearly different pairs of molecules' rates rightly, but its differences are about as far off as the measured ones are large. Against 19 etch rates of Si, Ge and their compounds, each taken as one site's barrier, it's 27 kJ/mol (30%) off, and orders only 16 of 21 clear pairs rightly, so it doesn't predict selectivities. Its 22 activation energies are 30 kJ/mol (51%) too low on average. No molecule tested an oxidation, fluoride's attack on Si, or any bond of Si or Ge but Si–O, and nothing tested HfO₂, ZrO₂, a low-k film or any III–V compound but AlN. For Si–O bonds, ωB97M-V's barriers are 13 kJ/mol (19%) too high on average for four methylsiloxanes with H₃O⁺ and OH⁻, but 30 (30%) too low against six etch rates of silica. H₃O⁺ has to stay beside the bond, and one of its own few waters attacks, so its barrier is probably higher than in a bath. Water's own path also runs in such a bath, so a barrier above water's doesn't mean that this etchant slows the step. In our own tests, three new searches in place of the one, with an earlier and less thorough way of following them up, moved 102 barriers by 4 kJ/mol (6%) on average, 13 of them by over 10, and by at most 26. Converging and vibrating the structures again in a triple-zeta basis on every atom moved 21 smaller cases' barriers by 1.2 kJ/mol (1.4%) on average, and by at most 4. The forces leave out the grid's response. Adding it, on a finer grid, moved 34 structures' free energies by 0.3 kJ/mol on average (0.4% of a typical barrier), and by at most 3.", "separate_reactants": {"about": "The zero of every level is the cluster alone at 1 mol/L, and the etchant together with its waters at 1 mol/L, each in the continuum.", "cluster": {"centre": "Si2", "centre's_charge": 1.86, "centre's_neighbours": [{"atoms": "Si2–O6", "group": "O(Si), which leaves", "length_ang": 1.63, "bond_order": 0.72, "charge": -1.02, "hydrogen_bonds_accepted": 0}, {"atoms": "Si2–O1", "group": "OH", "length_ang": 1.647, "bond_order": 0.75, "charge": -0.91, "hydrogen_bonds_accepted": 0, "angle_from_the_leaving_atom": 110}, {"atoms": "Si2–O3", "group": "OH", "length_ang": 1.649, "bond_order": 0.75, "charge": -0.91, "hydrogen_bonds_accepted": 0, "angle_from_the_leaving_atom": 103}, {"atoms": "Si2–C4", "group": "CH₂(Si)", "length_ang": 1.844, "bond_order": 0.77, "charge": -1.15, "angle_from_the_leaving_atom": 112}], "highest_filled_eV": -10.76, "lowest_empty_eV": 0.75}, "etchant_with_its_waters": {"molecules": "H₃O⁺ + 3 H₂O", "highest_filled_eV": -12.24, "imaginary_modes_counted_as_real_per_cm": ["30i"]}}, "mechanism": "associative: the centre takes a new group, and the bond breaks afterwards", "lowest_path_found": [{"point": "the reactants' complex", "molecules": "Si₃CH₁₀O₃ + H₃O⁺ + 3 H₂O", "energy_without_thermal_terms_by_ωB97M-V_kJ_per_mol": -36.9, "centre": "Si2", "centre's_charge": 1.85, "centre's_neighbours": [{"atoms": "Si2–O6", "group": "O(Si), which leaves", "length_ang": 1.629, "bond_order": 0.74, "charge": -1.01, "hydrogen_bonds_accepted": 0}, {"atoms": "Si2–O1", "group": "OH", "length_ang": 1.667, "bond_order": 0.69, "charge": -0.86, "hydrogen_bonds_accepted": 1, "angle_from_the_leaving_atom": 108}, {"atoms": "Si2–O3", "group": "OH", "length_ang": 1.638, "bond_order": 0.76, "charge": -0.9, "hydrogen_bonds_accepted": 1, "angle_from_the_leaving_atom": 111}, {"atoms": "Si2–C4", "group": "CH₂(Si)", "length_ang": 1.838, "bond_order": 0.8, "charge": -1.14, "angle_from_the_leaving_atom": 110}]}, {"point": "saddle 1", "what": "Between the two ends of its descents, Si2–O9 forms and H30 moves from O11 to O6.", "unstable_mode_per_cm": "451i", "that_mode_mostly_changes": ["O11–H30", "O6–H30"], "free_energy_at_25_C_kJ_per_mol": {"ωB97M-V": 98.5, "PBE0-D3(BJ)": 100.2, "r²SCAN-D4": 96.4, "LC-ωPBE-D3(BJ)": 99.7, "ωB97M-V in C-PCM": 99.6}, "energy_without_thermal_terms_by_ωB97M-V_kJ_per_mol": 33.4, "centre": "Si2", "centre's_charge": 1.77, "centre's_neighbours": [{"atoms": "Si2–O6", "group": "OH(Si), which leaves", "length_ang": 1.839, "bond_order": 0.46, "charge": -0.89, "hydrogen_bonds_accepted": 0}, {"atoms": "Si2–O1", "group": "OH", "length_ang": 1.662, "bond_order": 0.73, "charge": -0.9, "hydrogen_bonds_accepted": 0, "angle_from_the_leaving_atom": 88}, {"atoms": "Si2–O3", "group": "OH", "length_ang": 1.648, "bond_order": 0.77, "charge": -0.91, "hydrogen_bonds_accepted": 0, "angle_from_the_leaving_atom": 95}, {"atoms": "Si2–C4", "group": "CH₂(Si)", "length_ang": 1.86, "bond_order": 0.78, "charge": -1.11, "angle_from_the_leaving_atom": 96}, {"atoms": "Si2–O9", "group": "OH₂", "length_ang": 2.031, "bond_order": 0.33, "charge": -0.7, "hydrogen_bonds_accepted": 0, "angle_from_the_leaving_atom": 176}], "other_changing_bonds": [{"atoms": "O6–H30", "length_ang": 1.172, "bond_order": 0.45}, {"atoms": "O11–H30", "length_ang": 1.249, "bond_order": 0.38}]}, {"point": "intermediate 1", "what": "an adduct", "molecules": "Si₃CH₁₃O₄⁺ + 3 H₂O", "free_energy_at_25_C_kJ_per_mol": {"ωB97M-V": 80.0, "PBE0-D3(BJ)": 84.1, "r²SCAN-D4": 82.8, "LC-ωPBE-D3(BJ)": 80.8, "ωB97M-V in C-PCM": 80.1}, "energy_without_thermal_terms_by_ωB97M-V_kJ_per_mol": 14.4, "centre": "Si2", "centre's_charge": 1.78, "centre's_neighbours": [{"atoms": "Si2–O6", "group": "OH(Si), which leaves", "length_ang": 1.956, "bond_order": 0.36, "charge": -0.84, "hydrogen_bonds_accepted": 0}, {"atoms": "Si2–O1", "group": "OH", "length_ang": 1.658, "bond_order": 0.75, "charge": -0.9, "hydrogen_bonds_accepted": 0, "angle_from_the_leaving_atom": 90}, {"atoms": "Si2–O3", "group": "OH", "length_ang": 1.66, "bond_order": 0.72, "charge": -0.89, "hydrogen_bonds_accepted": 0, "angle_from_the_leaving_atom": 83}, {"atoms": "Si2–C4", "group": "CH₂(Si)", "length_ang": 1.856, "bond_order": 0.78, "charge": -1.11, "angle_from_the_leaving_atom": 91}, {"atoms": "Si2–O10", "group": "OH₂", "length_ang": 1.846, "bond_order": 0.45, "charge": -0.71, "hydrogen_bonds_accepted": 0, "angle_from_the_leaving_atom": 174}]}, {"point": "saddle 2", "what": "Between the two ends of its descents, Si2–O6 breaks and H24 moves from O10 to O8.", "unstable_mode_per_cm": "447i", "that_mode_mostly_changes": ["O10–H24", "O8–H24"], "free_energy_at_25_C_kJ_per_mol": {"ωB97M-V": 90.9, "PBE0-D3(BJ)": 90.0, "r²SCAN-D4": 86.0, "LC-ωPBE-D3(BJ)": 91.2, "ωB97M-V in C-PCM": 90.6}, "energy_without_thermal_terms_by_ωB97M-V_kJ_per_mol": 23.3, "centre": "Si2", "centre's_charge": 1.79, "centre's_neighbours": [{"atoms": "Si2–O6", "group": "OH(Si), which leaves", "length_ang": 2.058, "bond_order": 0.3, "charge": -0.84, "hydrogen_bonds_accepted": 0}, {"atoms": "Si2–O1", "group": "OH", "length_ang": 1.67, "bond_order": 0.72, "charge": -0.86, "hydrogen_bonds_accepted": 1, "angle_from_the_leaving_atom": 87}, {"atoms": "Si2–O3", "group": "OH", "length_ang": 1.66, "bond_order": 0.72, "charge": -0.89, "hydrogen_bonds_accepted": 0, "angle_from_the_leaving_atom": 81}, {"atoms": "Si2–C4", "group": "CH₂(Si)", "length_ang": 1.857, "bond_order": 0.78, "charge": -1.11, "angle_from_the_leaving_atom": 88}, {"atoms": "Si2–O10", "group": "OH", "length_ang": 1.78, "bond_order": 0.53, "charge": -0.78, "hydrogen_bonds_accepted": 1, "angle_from_the_leaving_atom": 173}], "other_changing_bonds": [{"atoms": "O8–H24", "length_ang": 1.173, "bond_order": 0.45}, {"atoms": "O10–H24", "length_ang": 1.245, "bond_order": 0.38}]}, {"point": "the products' complex", "molecules": "Si₂CH₈O₃ + SiH₄O + H₃O⁺ + 2 H₂O", "energy_without_thermal_terms_by_ωB97M-V_kJ_per_mol": -20.4, "centre": "Si2", "centre's_charge": 1.86, "centre's_neighbours": [{"atoms": "Si2–O6", "group": "OH(Si), which leaves", "length_ang": 3.856, "bond_order": 0, "charge": -0.88, "hydrogen_bonds_accepted": 1}, {"atoms": "Si2–O1", "group": "OH", "length_ang": 1.655, "bond_order": 0.72, "charge": -0.88, "hydrogen_bonds_accepted": 1}, {"atoms": "Si2–O3", "group": "OH", "length_ang": 1.645, "bond_order": 0.76, "charge": -0.91, "hydrogen_bonds_accepted": 0}, {"atoms": "Si2–C4", "group": "CH₂(Si)", "length_ang": 1.843, "bond_order": 0.78, "charge": -1.14}, {"atoms": "Si2–O11", "group": "OH", "length_ang": 1.644, "bond_order": 0.74, "charge": -0.88, "hydrogen_bonds_accepted": 1}]}], "barrier": {"range_over_the_methods_kJ_per_mol": 3.8, "that_range_as_percent_of_ωB97M-V's_barrier": 4, "by_ωB97M-V_it_runs": "from the separate reactants to saddle 1", "its_parts_by_ωB97M-V_kJ_per_mol": {"energy_in_a_vacuum": 5.5, "the_continuum": 27.9, "zero_point_energy": 6.2, "thermal_enthalpy": -3.6, "minus_T_times_entropy": 62.4}, "the_same_rise_by_the_structures'_B3LYP-D4_kJ_per_mol": 109.0}, "rates": [{"celsius": 25, "barrier_by_ωB97M-V_kJ_per_mol": 98.5, "log10_of_the_rate_per_second_with_1_mol_per_L_of_etchant": {"ωB97M-V": -4.5, "PBE0-D3(BJ)": -4.8, "r²SCAN-D4": -4.1, "LC-ωPBE-D3(BJ)": -4.7, "ωB97M-V in C-PCM": -4.7}, "log10_of_the_dilute_rate_constant_from_the_separate_reactants_by_ωB97M-V_L_per_mol_s": -4.5}, {"celsius": 80, "barrier_by_ωB97M-V_kJ_per_mol": 109.7, "log10_of_the_rate_per_second_with_1_mol_per_L_of_etchant": {"ωB97M-V": -3.4, "PBE0-D3(BJ)": -3.6, "r²SCAN-D4": -3.0, "LC-ωPBE-D3(BJ)": -3.5, "ωB97M-V in C-PCM": -3.5}}, {"celsius": 160, "barrier_by_ωB97M-V_kJ_per_mol": 125.7, "log10_of_the_rate_per_second_with_1_mol_per_L_of_etchant": {"ωB97M-V": -2.2, "PBE0-D3(BJ)": -2.4, "r²SCAN-D4": -2.0, "LC-ωPBE-D3(BJ)": -2.3, "ωB97M-V in C-PCM": -2.3}}], "another_path": {"mechanism": "direct: no adduct of the new group was found to lie on the path", "points": ["the reactants' complex", {"point": "saddle 3", "what": "Between the two ends of its descents, Si2–O9 forms, Si2–O6 breaks, H25 moves from O9 to O8, H29 moves from O10 to O11 and H30 moves from O11 to O6.", "unstable_mode_per_cm": "553i", "that_mode_mostly_changes": ["O6–H30", "O11–H30"], "free_energy_at_25_C_kJ_per_mol": {"ωB97M-V": 98.5, "PBE0-D3(BJ)": 97.8, "r²SCAN-D4": 95.4, "LC-ωPBE-D3(BJ)": 97.3, "ωB97M-V in C-PCM": 101.7}, "energy_without_thermal_terms_by_ωB97M-V_kJ_per_mol": 36.9, "centre": "Si2", "centre's_charge": 1.78, "centre's_neighbours": [{"atoms": "Si2–O6", "group": "O(Si), which leaves", "length_ang": 1.863, "bond_order": 0.45, "charge": -0.91, "hydrogen_bonds_accepted": 1}, {"atoms": "Si2–O1", "group": "OH", "length_ang": 1.659, "bond_order": 0.74, "charge": -0.91, "hydrogen_bonds_accepted": 0, "angle_from_the_leaving_atom": 93}, {"atoms": "Si2–O3", "group": "OH", "length_ang": 1.661, "bond_order": 0.75, "charge": -0.9, "hydrogen_bonds_accepted": 0, "angle_from_the_leaving_atom": 93}, {"atoms": "Si2–C4", "group": "CH₂(Si)", "length_ang": 1.863, "bond_order": 0.77, "charge": -1.11, "angle_from_the_leaving_atom": 94}, {"atoms": "Si2–O9", "group": "OH₂", "length_ang": 1.962, "bond_order": 0.36, "charge": -0.7, "hydrogen_bonds_accepted": 0, "angle_from_the_leaving_atom": 176}], "other_changing_bonds": [{"atoms": "O6–H30", "length_ang": 1.208, "bond_order": 0.41}, {"atoms": "O10–H29", "length_ang": 1.576, "bond_order": 0.17}, {"atoms": "O11–H30", "length_ang": 1.202, "bond_order": 0.42}]}, "the products' complex"], "barrier_at_25_C_kJ_per_mol": {"ωB97M-V": 98.5, "PBE0-D3(BJ)": 97.8, "r²SCAN-D4": 95.4, "LC-ωPBE-D3(BJ)": 97.3, "ωB97M-V in C-PCM": 101.7}}, "net_reaction": {"about": "That bond's reaction with the neutral reagent, between separate molecules in the continuum with no explicit water, each at 1 mol/L but for water, which is pure. Against eight measured equilibria, ωB97M-V's net reactions are 28 kJ/mol (109%) too favourable for the four in which HF replaces a borate's OH, and 6 (47%) off on average for the rest.", "smiles": "O + O[Si](O)(C[SiH3])O[SiH3] >> O[SiH3] + O[Si](O)(O)C[SiH3]", "free_energy_at_25_C_kJ_per_mol": {"ωB97M-V": 6.5, "PBE0-D3(BJ)": 7.8, "r²SCAN-D4": 5.8, "LC-ωPBE-D3(BJ)": 9.8, "CCSD(T)": 8.6, "ωB97M-V in C-PCM": 6.5}, "energy_without_thermal_terms_by_ωB97M-V_kJ_per_mol": 21.8}, "other_saddles_or_held_points": {"about": "These are the structures' own B3LYP-D4 energies, with no thermal terms, above the reactants' complex. None is on the paths above.", "list": [{"between": ["the reactants' complex", "an adduct"], "is_a_saddle": true, "energy_kJ_per_mol": 60.0, "changing_bonds_ang": ["O–H 1.10", "Si–O 2.41", "O–H 1.37"]}, {"between": ["an adduct", "a side reaction's product"], "is_a_saddle": true, "energy_kJ_per_mol": 69.8, "changing_bonds_ang": ["O–Si 2.17", "O–H 1.38", "O–H 1.09"]}, {"between": ["intermediate 1", "an adduct"], "is_a_saddle": true, "energy_kJ_per_mol": 85.8, "changing_bonds_ang": ["O–H 1.18", "O–H 1.24"]}]}, "starts_in_the_search": 8934, "series": ["Si(OH)₂R–OSiH₃, in which what changes is the group R on the centre", "Si(CH₂SiH₃)(OH)₂–OSiH₃ with each etchant"], "structures_ang": {"the separate cluster": ["O -1.014 1.375 -1.493", "Si -0.791 0.873 0.060", "O -1.756 1.722 1.092", "C -1.087 -0.947 0.074", "Si -0.085 -1.966 -1.141", "O 0.716 1.238 0.562", "Si 2.195 0.814 1.136", "H -0.946 2.319 -1.699", "H -2.714 1.701 0.945", "H -0.874 -1.316 1.093", "H -2.158 -1.138 -0.118", "H 1.363 -1.646 -1.023", "H -0.506 -1.691 -2.538", "H -0.257 -3.418 -0.878", "H 2.598 1.795 2.171", "H 2.138 -0.544 1.731", "H 3.178 0.829 0.027"], "the reactants' complex": ["O -1.155 0.680 -1.111", "Si -0.974 -0.272 0.246", "O 0.539 -0.887 0.127", "C -2.199 -1.641 0.306", "Si -2.221 -2.696 1.859", "O -1.114 0.677 1.563", "Si -0.856 2.115 2.324", "O 0.749 0.732 -2.915", "O 1.457 -1.669 -2.376", "O 2.608 0.777 0.658", "O 2.604 2.041 -1.787", "H -2.003 1.119 -1.285", "H 0.934 -2.369 -2.797", "H -2.019 -2.301 -0.561", "H -3.207 -1.210 0.175", "H -0.886 -3.298 2.110", "H -2.596 -1.882 3.043", "H -3.208 -3.798 1.720", "H -1.387 3.225 1.498", "H 0.600 2.311 2.537", "H -1.554 2.074 3.628", "H -0.038 0.794 -2.287", "H 1.502 1.308 -2.486", "H 3.448 0.333 0.863", "H 1.128 -1.609 -1.449", "H 1.057 -0.247 -2.829", "H 1.312 -0.305 0.351", "H 2.426 1.344 1.425", "H 2.405 2.985 -1.678", "H 2.648 1.668 -0.872"], "saddle 1": ["O -0.795 1.228 -0.732", "Si -0.107 -0.261 -0.467", "O -0.725 -1.207 0.732", "C 1.112 -0.923 -1.706", "Si 1.596 0.308 -3.040", "O 1.141 0.560 0.606", "Si 2.753 0.219 0.951", "O -0.614 -0.348 3.412", "O -1.586 -1.111 -1.570", "O -3.988 -0.907 -0.499", "O 0.106 1.949 2.291", "H -1.631 1.244 -1.217", "H -0.558 -0.948 1.664", "H 0.699 -1.811 -2.210", "H 2.037 -1.264 -1.213", "H 2.152 1.551 -2.451", "H 2.622 -0.280 -3.940", "H 0.409 0.669 -3.859", "H 3.596 0.607 -0.199", "H 3.085 1.023 2.145", "H 2.899 -1.227 1.227", "H -0.286 1.225 2.856", "H -1.468 -0.502 3.848", "H 0.053 -0.693 4.028", "H -1.647 -0.891 -2.514", "H -2.512 -1.023 -1.186", "H -3.899 -0.869 0.467", "H -4.444 -0.083 -0.737", "H -0.636 2.472 1.941", "H 0.637 1.291 1.371"], "intermediate 1": ["O 0.446 -1.086 1.450", "Si 0.295 -0.102 0.124", "O 1.521 0.962 -0.226", "C -1.299 -0.071 -0.827", "Si -1.362 1.224 -2.180", "O -0.321 1.360 1.268", "Si 0.479 2.824 1.571", "O 3.512 -2.075 -0.448", "O -0.281 -3.583 -1.432", "O 1.050 -1.396 -0.955", "O -2.547 0.998 2.483", "H 0.202 -0.698 2.303", "H 2.205 0.698 -0.856", "H -2.140 0.127 -0.144", "H -1.481 -1.051 -1.295", "H -1.227 2.592 -1.617", "H -2.655 1.154 -2.910", "H -0.268 1.019 -3.164", "H -0.394 3.516 2.547", "H 1.800 2.560 2.173", "H 0.585 3.621 0.335", "H 4.143 -1.647 -1.049", "H 3.783 -1.790 0.440", "H 2.007 -1.664 -0.762", "H -1.150 -3.383 -1.816", "H -0.477 -4.073 -0.617", "H -1.217 1.209 1.744", "H 0.521 -2.241 -1.128", "H -2.483 0.270 3.123", "H -3.245 0.727 1.865"], "saddle 2": ["O 0.265 -1.254 1.061", "Si 0.067 -0.326 -0.314", "O 1.206 0.844 -0.611", "C -1.582 -0.324 -1.166", "Si -1.826 1.068 -2.396", "O -0.644 1.156 0.925", "Si 0.110 2.626 1.261", "O 3.129 -2.259 -0.942", "O 2.772 -2.287 1.614", "O 0.873 -1.508 -1.373", "O -2.925 0.658 2.056", "H -0.080 -0.868 1.880", "H 1.894 0.640 -1.261", "H -2.395 -0.255 -0.426", "H -1.719 -1.274 -1.710", "H -1.783 2.392 -1.726", "H -3.143 0.938 -3.074", "H -0.770 1.043 -3.442", "H -0.767 3.281 2.260", "H 1.444 2.388 1.846", "H 0.193 3.464 0.050", "H 3.780 -1.584 -1.203", "H 3.135 -2.311 0.077", "H 2.047 -1.879 -1.189", "H 1.838 -1.977 1.530", "H 2.721 -3.172 2.007", "H -1.543 0.985 1.363", "H 0.349 -2.281 -1.637", "H -3.672 1.061 1.585", "H -2.976 1.015 2.957"], "the products' complex": ["O -1.571 -0.874 1.575", "Si -1.255 -1.279 0.001", "O -1.738 -2.847 -0.120", "C -2.068 -0.178 -1.233", "Si -1.520 -0.320 -3.022", "O 1.626 1.244 -0.450", "Si 1.341 2.526 -1.471", "O 2.015 0.864 2.078", "O -0.319 1.090 3.005", "O 2.145 -1.755 1.794", "O 0.369 -1.104 -0.186", "H 1.122 0.391 -0.531", "H -1.769 -3.274 -0.989", "H -3.157 -0.360 -1.190", "H -1.908 0.869 -0.916", "H -2.360 0.538 -3.896", "H -1.628 -1.724 -3.498", "H -0.106 0.110 -3.168", "H -0.115 2.774 -1.600", "H 1.913 2.262 -2.812", "H 2.013 3.689 -0.850", "H -2.429 -1.113 1.960", "H 2.155 -0.135 2.056", "H 1.060 1.003 2.486", "H -0.724 1.948 2.801", "H -0.836 0.419 2.494", "H 2.997 -2.146 1.538", "H 1.828 -2.287 2.542", "H 1.936 1.134 1.103", "H 0.984 -1.466 0.498"], "saddle 3": ["O -1.247 0.677 -0.643", "Si -0.666 -0.714 0.051", "O -1.444 -1.311 1.391", "C 0.607 -1.709 -0.877", "Si 1.573 -0.737 -2.158", "O 0.598 0.204 1.066", "Si 1.910 -0.353 1.955", "O -2.103 -1.499 -3.539", "O -2.086 -1.653 -0.924", "O -0.521 3.598 3.179", "O 0.302 2.590 0.937", "H -0.875 1.529 -0.369", "H -1.168 -0.947 2.244", "H 0.146 -2.570 -1.386", "H 1.341 -2.133 -0.171", "H 2.193 0.475 -1.565", "H 2.655 -1.575 -2.738", "H 0.687 -0.302 -3.270", "H 1.511 -1.600 2.644", "H 3.058 -0.613 1.058", "H 2.244 0.713 2.924", "H 1.115 3.051 0.668", "H -1.960 -2.366 -3.951", "H -1.372 -0.948 -3.863", "H -2.078 -1.590 -1.933", "H -2.984 -1.412 -0.640", "H -0.450 2.960 3.909", "H -1.462 3.836 3.148", "H -0.015 2.990 1.816", "H 0.492 1.408 1.039"]}, "run_times": ["search by a learned potential (OrbMol-v2) plus a model of solvation (30 atoms): 995 s on 32 vCPUs (AMD EPYC).", "convergence of saddles, with the descents to their ends, by B3LYP-D4 in C-PCM water, in PySCF, 11 runs (30 atoms): 96 to 2,099 s each on 8 vCPUs (AMD EPYC, Intel Xeon).", "relaxation of the lowest candidates by B3LYP-D4 in C-PCM water, in PySCF, 4 runs (17 to 30 atoms): 210 to 665 s each on 8 vCPUs (AMD EPYC, Intel Xeon).", "vibrations by B3LYP-D4 in C-PCM water, in PySCF, 6 runs (30 atoms): 528 to 866 s each on 32 vCPUs (AMD EPYC, Intel Xeon).", "def2-TZVPD single points in PySCF, in four functionals in SMD water, and in ωB97M-V also in C-PCM and a vacuum, 13 runs (3 to 30 atoms): 18 to 1,446 s each on 4 vCPUs (AMD EPYC).", "search by a learned potential (OrbMol-v2) plus a model of solvation, 3 runs (13 to 17 atoms): 36 to 310 s each on 16 vCPUs (AMD EPYC).", "vibrations by B3LYP-D4 in C-PCM water, in PySCF (17 atoms): 221 s on 16 vCPUs (Intel Xeon).", "relaxation of the lowest candidates by B3LYP-D4 in C-PCM water, in PySCF, 4 runs (3 to 14 atoms): 17 to 429 s each on 4 vCPUs (AMD EPYC).", "vibrations by B3LYP-D4 in C-PCM water, in PySCF, 4 runs (3 to 14 atoms): 7 to 440 s each on 4 vCPUs (AMD EPYC, Intel Xeon).", "search by a learned potential (OrbMol-v2) plus a model of solvation, 2 runs (3 to 6 atoms): 10 to 18 s each on 4 vCPUs (AMD EPYC)."]}